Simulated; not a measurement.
{"formula": "Cs3Ag2CuF9", "space_group": "C2/m", "property": "relaxed structure and formation energy", "method": {"name": "r²SCAN+U (U = 3 eV on Cu)", "program": "dft", "known_error": "On oxides, oxysalts and halides of mono- and divalent Cu in our tests, each left out of the fit of its elements' energies, it missed measured formation enthalpies by 0.02 eV per atom on average. Its competing phases and elements may have used any of our builds. Put on one zero, their energies agreed within 0.13 meV per atom in nine of ten, but about one magnetic run in fifty ended in another state."}, "notes": ["A learned potential took the relaxation's first steps, and DFT finished it. No distortion of lower symmetry was looked for, except any that an order of spins or orbitals brings, so the crystal may be unstable against one.", "The hull is built from a list of measured and predicted phases of these elements, in the same method. Most of those were relaxed by a learned potential and then loosely by DFT, which in a few left the potential's cell as it was.", "The energies of the metals with a U, and of O₂, F₂ and Cl₂, each have a shift that is fitted to measured formation enthalpies.", "A label such as Cs1 counts that element's sites, in the structure's order.", "The formation energy is relative to bcc Cs, fcc Ag, Cu's fitted energy and F₂'s fitted energy.", "Our list of phases has no other structure of this formula, so none was compared.", "Its gap is called direct or indirect in the zone of the magnetic cell, which is twice as large as the crystal's primitive cell and folds its bands.", "r²SCAN+U can choose the wrong magnetic order, or give one to a crystal that really has none.", "Where Cu is beyond divalent, the gap and the moments can be false: r²SCAN with a U gave both to LaCuO₃, whose films are paramagnetic metals (Wang et al., arXiv:2504.07369, 2025).", "With a U, an order of the d orbitals can distort a crystal far more than it really does."], "caution": "Some of these results are doubtful; see the notes after them.", "values": {"formation_energy_eV_per_atom": -2.173, "energy_above_hull_meV_per_atom": 19, "band_gap_eV": 0.18, "gap_is_direct": false, "least_direct_gap_eV": 0.21, "density_g_per_cm3": 5.65, "volume_Å3_per_atom": 16.62, "magnetic_order": "antiferromagnetic", "kind_of_order_is_decided_in_this_method": false, "net_moment_μB_per_formula_unit": 0.0, "dimensions_of_bonding": 3, "is_polar": false, "nearest_neighbours_Å": {"Cu–F": 1.94, "Ag–F": 2.13, "Cs–F": 3.01}, "neighbours": {"Cs1 and Cs2": "12 F at 3.01 to 3.11 Å [CsF₁₂ cuboctahedron]", "Ag": "6 F at 2.13 to 2.36 Å [AgF₆ octahedron, uneven bonds]", "Cu": "6 F (4 at 1.94 and 2 at 2.28 Å) [CuF₆ octahedron, uneven bonds]", "F1 and F2": "2 Ag at 2.18 to 2.22 Å (180° apart) and 4 Cs at 3.07 to 3.10 Å", "F3": "1 Ag at 2.13 Å, 1 Cu at 2.28 Å (Ag–F–Cu 180°) and 4 Cs (1 at 3.01, 2 at 3.07 and 1 at 3.11 Å)", "F4": "1 Cu at 1.94 Å, 1 Ag at 2.36 Å (Cu–F–Ag 179°) and 4 Cs (2 at 3.09 and 2 at 3.11 Å)"}, "shortest_distances_of_other_pairs_Å": {"Cs–Ag": 3.73, "Cs–Cu": 3.75}, "lowest_mixture_of_other_formulas": [{"formula": "CsAgF3", "space_group": "I4/mcm", "share_of_atoms": 0.667, "formation_energy_eV_per_atom": -2.098, "structure_is_from": "the Materials Project"}, {"formula": "Cs7Cu6F19", "space_group": "P2_1/c", "share_of_atoms": 0.267, "formation_energy_eV_per_atom": -2.425, "structure_is_from": "the Materials Project"}, {"formula": "CsCu2F5", "space_group": "P2_1/c", "share_of_atoms": 0.067, "formation_energy_eV_per_atom": -2.2}], "energy_above_that_mixture_meV_per_atom": 19}, "structure": {"cell": {"a": 10.736, "b": 6.139, "c": 7.567, "beta": 90.63}, "sites": [["Cs", "2a", 0, 0, 0], ["Cs", "4i", 0.331, 0, 0.6647], ["Ag", "4i", 0.3382, 0, 0.1723], ["Cu", "2c", 0, 0, 0.5], ["F", "2b", 0, 0.5, 0], ["F", "4e", 0.25, 0.25, 0], ["F", "4i", 0.1751, 0, 0.331], ["F", "8j", 0.0717, 0.2238, 0.6499]], "relaxed_in": "r²SCAN+U (U = 3 eV on Cu)", "before_relaxation": {"source": "a calculated one from the Alexandria database", "space_group": "P-3m1", "cell": {"a": 6.241, "c": 7.659}, "sites": [["Cs", "1a", 0, 0, 0], ["Cs", "2d", "1/3", "2/3", 0.3295], ["Ag", "2d", "1/3", "2/3", 0.8213], ["Cu", "1b", 0, 0, 0.5], ["F", "3e", 0.5, 0, 0], ["F", "6i", 0.1533, 0.8467, 0.6503]]}}, "notes_on_the_results": {"notes": ["The crystal's relaxation began in space group P-3m1 with 15 atoms in the primitive cell, and didn't keep that symmetry.", "Through its 6 F, Ag shares corners with 3 Ag (Ag–F–Ag 180°) and 3 Cu. Through its 6 F, Cu shares corners with 6 Ag. That count leaves out Cs.", "The magnetic order is undecided, since the orders that were compared may have ended in different structures or states.", "Against the structure on which the magnetic orders were first compared, the lowest one's relaxation strains the crystal by up to 1.0% and shifts atoms by up to 0.31 Å.", "Occupations of the d shells' natural orbitals, out of 1 for each spin, with U = 3 eV on Cu: Cu, majority 1.00 × 2, 0.99 × 2, 0.98 and minority 1.00 × 3, 0.94, 0.25.", "The electrons with a U may settle in several states, and this is the lowest that a search found in this cell. The orbitals with a U have less symmetry than the starting structure, and the atoms were free to follow.", "The crystal has moments on Ag, which has no U, and in our tests on such compounds so narrow a gap in r²SCAN+U was typically a seventh of HSE06's."]}, "run_times": {"relaxation_and_ground_state": ["The learned potential PET-MAD, first guess at the structure, which DFT may not use (15 atoms): 11 s on 4 vCPUs (Intel Xeon).", "r²SCAN+U single point, 16 runs: from 15 s (15 atoms, 36 k-points, spin-polarised) to 76 s (15 atoms, 144 k-points, spin-polarised, light settings) on 4 vCPUs (Intel Xeon), summing to 8.8 min.", "r²SCAN+U single point, 34 runs (spin-polarised): from 9 s (15 atoms, 120 k-points, light settings) to 2.3 min (60 atoms, 96 k-points, light settings) on 16 vCPUs, summing to 22 min.", "r²SCAN+U search for the lowest filling of the orbitals, 3 runs (spin-polarised, light settings): from 37 s (15 atoms, 16 k-points) to 4.3 min (15 atoms, 18 k-points) on 4 vCPUs (Intel Xeon), summing to 6.0 min.", "r²SCAN+U relaxation, 10 runs (spin-polarised): from 26 s (15 atoms, 144 k-points, 6 steps) to 3.1 min (30 atoms, 192 k-points, 2 steps) on 16 vCPUs (Intel Xeon), summing to 18 min.", "r²SCAN+U single point (15 atoms, 120 k-points, spin-polarised, light settings): 22 s on 16 vCPUs (AMD EPYC).", "r²SCAN+U single point with band energies, 3 runs (30 atoms, 256 k-points, spin-polarised): from 2.9 min (bands at 30 k-points) to 3.5 min (bands at 90 k-points) on 16 vCPUs (Intel Xeon), summing to 9.6 min.", "Together these used 14 vCPU-hours."]}}